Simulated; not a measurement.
{"formula": "ThRh2Ge2", "space_group": "I4/mmm", "property": "optical response and colour of a metal", "method": {"name": "r²SCAN", "program": "dft", "known_error": "In our tests on 21 metals, its reflectance near 633 nm missed the measured one by 4 percentage points in the median, but by 19 to 28 in copper, TiN and AuAl₂, and in an earlier test by 38 in VN."}, "notes": ["The spectrum is that of independent particles, without local fields or spin–orbit coupling. The free electrons' damping isn't calculated, but taken as 0.1 eV. The transitions between bands are smeared by 0.1 eV, and their lifetimes, which would smooth peaks and dips, are left out.", "A reflectance is a flat surface's at normal incidence, and the colour is that of its mirror reflection in daylight. They and ε are means over polarisations. The film is free-standing and has that mean ε, and the sunlight is AM1.5G. The sphere is far smaller than the wavelength, and a value for a range is a mean over photon energy.", "The lowest plasmon is taken as the first energy at which ε₁ rises through zero with an ε₂ under 2, or under 5 if that zero is sharp. The strongest peak of energy loss can lie far higher. Over 8 eV ε₁ often grazes zero, so the plasmon can be many eV wide, and another zero could have counted. Its energy hasn't been tested against measurement.", "The remaining notes are on the crystal's structure and ground state.", "A real form can lie above another if it is made at high pressure or temperature. DFT can also misrank two forms, as r²SCAN puts rutile above anatase, and hcp Co above bcc."], "values": {"unscreened_plasma_energy_of_free_electrons_eV": 3.79, "least_unscreened_plasma_energy_over_polarisations_eV": 3.19, "polarisation_of_plasmon_and_onset": "along c", "lowest_plasmon_eV": 15.75, "interband_onset_eV": null, "reflectance_percent": {"450 nm": 46, "550 nm": 44, "633 nm": 51, "650 nm": 51}, "permittivity_at_633_nm": {"ε1": 1.8, "ε2": 19}, "interband_ε2": {"0.5 eV": 51, "0.75 eV": 39, "1 eV": 21, "1.25 eV": 20, "1.5 eV": 21, "2 eV": 18, "3 eV": 12, "5 eV": 9.6}, "colour_CIELAB": {"L*": 74, "a*": 6, "b*": 1, "C*": 6}, "sunlight_absorbed_by_an_opaque_piece_percent": 47, "daylight_through_a_10_nm_film_percent": 30, "width_of_hyperbolic_range_eV": 0.0, "absorption_of_a_small_sphere_in_water_um2_per_um3": {"400 to 700 nm": 16, "700 to 1350 nm": 6.1}, "mean_interband_ε2_from_800_to_2500_nm": 29}, "structure": {"cell": {"a": 4.176, "c": 10.388}, "sites": [["Th", "2a", 0, 0, 0], ["Rh", "4d", 0, 0.5, 0.25], ["Ge", "4e", 0, 0, 0.3777]], "relaxed_in": "r²SCAN", "starting_structure": "a calculated one from the Materials Project"}, "ground_state": {"method": "r²SCAN", "program": "dft", "energy_above_hull_meV_per_atom": 23, "magnetic_order": "none"}, "notes_on_the_results": {"notes": ["The free electrons' plasma energy is 3.79 eV (3.2 across c and 4.8 along c). The plasmon is given for light polarised along c, where the crystal conducts best. That polarisation's ε₁ first rises through zero at 1.72 eV, but with an ε₂ of 13 that is too damped to count as a plasmon. The lowest zero that is sharp, or has little loss, is the plasmon at 15.75 eV.", "Up to 8 eV, the mean ε₂ of the transitions between bands has a local peak of 13 at 4.0 eV. For light polarised along c, the ε₂ of the transitions between bands is already over 1 at 0.3 eV, the lowest energy that is looked at, so no onset is given. A clear window, in which it stays under 1 just above the plasmon, is looked for only where the plasmon lies under 5 eV.", "At 633 nm, depending on the polarisation, it reflects 52% across c and 49% along c, a contrast of 3 points.", "Between 0.5 and 5 eV, a small sphere of it in water absorbs with its most prominent peak at 3.28 eV, where its cross-section for each volume is 30 μm² per μm³ and ε is 0.26 + 8.3i for the polarisation that absorbs most. By 5 eV that cross-section has risen further, to 42. The sphere's plasmon needs ε₁ near −3.5 and a small ε₂.", "From 0.52 eV to 1.71 eV, ε₁ is negative for one polarisation and positive for another, and that is the widest of several such stretches. But to count as hyperbolic it has to be larger in size than ε₂ in both, and no such range is 0.05 eV wide. Within that stretch it comes nearest at 1.24 eV, where ε is 13 + 22i across c and −11 + 16i along c.", "The remaining notes are on the crystal's structure and ground state.", "The crystal lies 23 meV per atom above another structure of this formula, one built by analogy in space group P4/nmm."]}, "run_times": {"this_property": ["r²SCAN single point with independent-particle optics (5 atoms, 864 k-points, 50 empty bands): 6.9 min on 4 vCPUs (AMD EPYC)."]}}